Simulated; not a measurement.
{"formula": "Cu3VTeS3", "space_group": "R3m", "property": "spontaneous polarisation and its reversal", "method": {"name": "r²SCAN, with a search for a non-polar structure from which the Berry phase could be followed, at 0 K", "program": "The DFT code, with our own scripts for that search", "known_error": "The error of these figures isn't known, since our tests against measurement counted no such run."}, "notes": ["Of three far references that were found, DFT was given only the one that a learned potential, PET-OMat, chose after relaxing each itself. No value here is the potential's.", "References were sought only in the crystal's primitive cell. An antipolar order that needs a larger cell wasn't tried, and could lie far lower, even below the crystal.", "The search can miss a real ferroelectric, as in our tests it did NaNO₂, which reverses by turning its groups.", "The values leave out spin–orbit coupling.", "The remaining notes are on the crystal's structure and ground state.", "r²SCAN puts Cu's and Ag's filled d levels too high, so such a compound's gap is typically 0.6 to 1.1 eV too narrow, and can close."], "caution": "Some of these results are doubtful; see the notes after them.", "structure": {"cell": {"a": 7.944, "c": 9.149}, "sites": [["Cu", "9b", 0.1622, 0.8378, 0], ["V", "3a", 0, 0, 0.1691], ["Te", "3a", 0, 0, 0.448], ["S", "9b", 0.1829, 0.8171, 0.7537]], "relaxed_in": "r²SCAN", "starting_structure": "a calculated one, made by putting other elements into a structure from the Materials Project or the Crystallography Open Database and relaxing it with the learned potential PET-OMat"}, "values": {"spontaneous_polarisation_μC_per_cm2": null, "switching_barrier_upper_bound_meV_per_atom": null, "polar_well_depth_upper_bound_meV_per_atom": null, "ideal_switching_field_upper_bound_MV_per_cm": null}, "ground_state": {"method": "r²SCAN", "program": "dft", "energy_above_hull_meV_per_atom": 0, "magnetic_order": "none"}, "notes_on_the_results": {"notes": ["This run failed a check, so its figures are only in these notes, as calculated, and aren't given as values. The non-polar structure that was found is so distant that, without a firm path to it, it says little of the polar well.", "No polarisation or barrier is given. The reference is a non-polar structure halfway to the reversed crystal, but it has no gap, or one under 0.15 eV, in r²SCAN (whose gaps are usually too narrow). Each atom is taken straight to a nearby place of its kind in the reversed copy, so routes on which a group turns far, and most on which layers slide, aren't tried.", "Relaxed with its symmetry held, the reference has space group R32, and came out 450 meV per atom above the crystal.", "With its own axes and origin, it has a = 7.188 Å and c = 8.874 Å, with Cu at 9d (0.3936, 0, 0), V at 3a (0, 0, 0), Te at 3b (0, 0, 0.5) and S at 9e (0.5272, 0, 0.5).", "The reference lies so high that it says little of how firmly the crystal is polar, and no depth is given for the polar well.", "The search found only far references, which take a large shear, or a shift of over 1.2 Å for some atom or 0.56 Å as a root mean square. A real crystal may well not switch by so long a route."]}, "run_times": {"this_property": ["The learned potential PET-OMat, screening of polarisation-switching paths (8 atoms, 3 paths): 14 s on 4 vCPUs (Intel Xeon).", "r²SCAN relaxation, 2 runs (8 atoms): 22 s (112 k-points, 12 steps) and 58 s (320 k-points, 4 steps) on 4 vCPUs (Intel Xeon).", "r²SCAN single point (8 atoms, 686 k-points): 24 s on 4 vCPUs (Intel Xeon).", "Together these used 7.9 vCPU-minutes."]}}